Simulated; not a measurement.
{"formula": "Ca7SnN6", "space_group": "Ibam", "property": "refractive index and optical absorption", "method": {"name": "r²SCAN by independent particles, moved to HSE06's gap, without excitons, local fields, phonons or spin–orbit coupling", "program": "dft", "known_error": "In our tests on 54 crystals with direct gaps over 1.2 eV, it missed the refractive index measured below the gap by 3% on average, while Abbe numbers were about a quarter too high, and absorption near the edge was often only half the measured."}, "notes": ["The onsets share the error of HSE06's gap. In our tests on 150 semiconductors to which it gave 1 to 4 eV, HSE06 missed the measured gap by 0.3 eV on average, and was up to about 1 eV too narrow in ionic ones.", "The remaining notes are on the crystal's structure and ground state.", "The gap in r²SCAN is typically 20 to 30% too narrow, by our tests."], "values": {"refractive_index_at_long_wavelengths": 2.34, "electronic_permittivity": 5.48, "refractive_index_at_589_nm": 2.54, "refractive_index_at_589_nm_by_polarisation": {"along a": 2.61, "along b": 2.54, "along c": 2.48}, "birefringence_at_long_wavelengths": 0.101, "birefringence_at_589_nm": 0.123, "abbe_number": null, "onset_of_direct_absorption_at_1_per_μm_eV": 2.37, "onset_above_band_gap_eV": 0.28, "onset_of_direct_absorption_at_10_per_μm_eV": 3.29, "direct_absorption_at_589_nm_per_μm": 0, "efficiency_of_an_ideal_solar_cell_0.5_μm_thick_by_direct_absorption_percent": 14.3}, "structure": {"cell": {"a": 6.338, "b": 11.767, "c": 12.668}, "sites": [["Ca", "4a", 0, 0, 0.25], ["Ca", "8j", 0.215, 0.0479, 0], ["Ca", "16k", 0.1215, 0.2773, 0.1268], ["Sn", "4b", 0.5, 0, 0.25], ["N", "8j", 0.1215, 0.848, 0], ["N", "16k", 0.2023, 0.3858, 0.3232]], "relaxed_in": "r²SCAN", "starting_structure": "a calculated one from the Materials Project"}, "ground_state": {"method": "r²SCAN", "program": "dft", "energy_above_hull_meV_per_atom": 32, "magnetic_order": "none"}, "notes_on_the_results": {"notes": ["Every transition is moved up by 0.53 eV, which makes the least direct gap 2.20 eV, as in HSE06. The band gap in HSE06 is 2.09 eV, and without phonons nothing is absorbed between the two.", "The transition across r²SCAN's least direct gap, at Γ, is weak: its Kane energy 2|p|²/m is 0.88 eV, as a mean over polarisations (0.00 along a, 0.00 along b and 2.6 along c). That is summed over the 2 transitions within about 0.03 eV of the lowest. The first transition at that point whose mean Kane energy is 1 eV or more lies 0.20 eV higher.", "Some polarisation reaches 1 per μm at 2.23 eV, and at 2.52 eV all of them do, a spread of 0.29 eV. By axis, it is first reached at 2.40 eV along a, 2.52 eV along b and 2.23 eV along c.", "Up to 9 eV, the mean ε₂, smoothed by 0.1 eV, has peaks of 8.3 at 5.0 eV and 5.1 at 6.9 eV.", "The mean index rises by 0.1979 from 656 to 486 nm, for an Abbe number of 7.8, which doesn't count, since the crystal absorbs at or near those wavelengths.", "Sunlight (AM1.5G) offers 12.7 mA/cm² above the band gap of 2.09 eV, of which a film 500 nm thick on a mirror, with no reflection at its front, absorbs 8.7 by direct transitions. With only the radiative loss of a perfect absorber with that gap, a film's efficiency would be 14.3%."]}, "run_times": {"this_property": ["HSE06 single point with band energies (28 atoms, 24 k-points, bands at 3 k-points): 27 s on 16 vCPUs (AMD EPYC).", "r²SCAN single point with independent-particle optics (28 atoms, 45 k-points, 279 bands, k·p interpolation between the k-points): 2.4 min on 4 vCPUs (AMD EPYC).", "r²SCAN single point with independent-particle optics (28 atoms, 45 k-points, 1 k-point for the optics, 113 empty bands): 41 s on 4 vCPUs (AMD EPYC).", "Together these used 20 vCPU-minutes."]}}